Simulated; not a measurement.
{"formula": "Ba2InAsTe5", "space_group": "Cmc2_1", "property": "electric field gradients and quadrupole couplings", "method": {"name": "r²SCAN+rVV10", "program": "dft", "known_error": "In our tests on 74 crystals, 83 quadrupole couplings of various elements lay typically 10% from the measured ones, and within 25% four times in five, though small ones can be far off."}, "notes": ["The gradients are for atoms at rest. Vzz is the tensor's principal value of largest size. A coupling is the size of eQVzz/h, for the isotope's tabulated quadrupole moment Q (Stone, IAEA, INDC(NDS)-0833, 2021). A site's number counts its element's sites in the structure's order.", "Spin–orbit coupling is left out, which can move the gradients at and beside In and Te. In our tests it moved some heavy elements' by next to nothing, and Bi's in Bi₂Se₃ by over half.", "The remaining notes are on the crystal's structure and ground state.", "Without spin–orbit coupling, a narrow gap in r²SCAN+rVV10 of a compound of Sb, Te, Hg or Tl can be too wide as well as too narrow.", "With spin–orbit coupling a gap in r²SCAN+rVV10 is usually too narrow, so it needn't be nearer the real one than the gap without."], "caution": "Some of these results are doubtful; see the notes after them.", "values": {"sites": {"Ba1": {"Vzz_1e21_V_per_m2": -7.2, "asymmetry": 0.3, "isotope": "137Ba", "quadrupole_coupling_size_MHz": 41.1, "highest_NQR_line_MHz": 20.9}, "Ba2": {"Vzz_1e21_V_per_m2": 3.2, "asymmetry": 0.06, "isotope": "137Ba", "quadrupole_coupling_size_MHz": 18.2, "highest_NQR_line_MHz": 9.13}, "In": {"Vzz_1e21_V_per_m2": 4.86, "asymmetry": 0.5, "isotope": "115In", "quadrupole_coupling_size_MHz": 90.7, "highest_NQR_line_MHz": 14.8}, "As": {"Vzz_1e21_V_per_m2": -8.89, "asymmetry": 0.48, "Vzz_axis": "towards a neighbouring Te", "isotope": "75As", "quadrupole_coupling_size_MHz": 66.8, "highest_NQR_line_MHz": 34.7}, "Te1": {"Vzz_1e21_V_per_m2": -33.6, "asymmetry": 0.68}, "Te2": {"Vzz_1e21_V_per_m2": -44.9, "asymmetry": 0.54}, "Te3": {"Vzz_1e21_V_per_m2": 7.68, "asymmetry": 0.88}, "Te4": {"Vzz_1e21_V_per_m2": 59.7, "asymmetry": 0.18}, "Te5": {"Vzz_1e21_V_per_m2": 33.4, "asymmetry": 0.16}}}, "structure": {"cell": {"a": 4.503, "b": 20.308, "c": 13.859}, "sites": [["Ba", "4a", 0, 0.1132, 0], ["Ba", "4a", 0, 0.1309, 0.3853], ["In", "4a", 0, 0.433, 0.2405], ["As", "4a", 0, 0.2208, 0.6683], ["Te", "4a", 0, 0.047, 0.6244], ["Te", "4a", 0, 0.281, 0.0369], ["Te", "4a", 0, 0.3039, 0.3184], ["Te", "4a", 0, 0.3503, 0.6906], ["Te", "4a", 0, 0.4969, 0.911]], "relaxed_in": "r²SCAN+rVV10", "starting_structure": "a calculated one from the Alexandria database"}, "ground_state": {"method": "r²SCAN+rVV10", "program": "dft", "energy_above_hull_meV_per_atom": 26, "magnetic_order": "none"}, "notes_on_the_results": {"notes": ["By Löwdin's projections, As's p orbital along the axis of Vzz holds 1.00 electrons, and the two across it 0.95 each on average. These counts move charge from anions to cations, so they compare only between sites with like neighbours, and to about 0.03 electron. In our tests an imbalance of under 0.2 electron followed the gradient poorly.", "Where the asymmetry is near 1, Vzz's sign and axis say little."]}, "run_times": {"this_property": ["r²SCAN+rVV10 single point with electric field gradients (18 atoms, 81 k-points): 30 s on 16 vCPUs (AMD EPYC).", "r²SCAN+rVV10 single point (18 atoms, 81 k-points): 41 s on 16 vCPUs (AMD EPYC).", "Together these used 19 vCPU-minutes."]}}